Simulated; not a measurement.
{"formula": "NH4In(C2O4)2·2H2O", "space_group": "P6_222", "property": "lattice thermal conductivity", "of": {"temperature_K": 300}, "method": {"name": "the phonons' Boltzmann equation with three-phonon, four-phonon and isotope scattering, and wave-like tunnelling between branches, on forces from r²SCAN+rVV10", "program": "The DFT code, phono3py 4.13 and FourPhonon 1.3, with our own scripts for the force constants", "known_error": "In our tests near 300 K, some in PBEsol, crystals that were too anharmonic for this method or had imaginary modes came out at 0.3 to 4 times the measured value."}, "notes": ["The crystal is taken as perfectly ordered, and any mixing of its elements on one kind of site, as in a solid solution, would usually lower the conductivity, and greatly if their masses differ widely.", "An element's sites are numbered in the order in which the structure lists them.", "Wavevectors q are in the reciprocal axes of the conventional cell.", "The remaining notes are on the crystal's structure and ground state.", "The gap in r²SCAN+rVV10 is typically 20 to 30% too narrow, by our tests."], "caution": "Some of these results are doubtful; see the notes after them.", "structure": {"cell": {"a": 8.958, "c": 11.408}, "sites": [["N", "3a", 0, 0, 0], ["H", "12k", 0.026, 0.1038, 0.281], ["H", "12k", 0.0997, 0.3585, 0.1787], ["In", "3c", 0.5, 0, 0], ["C", "6j", 0.2103, 0.4206, 0.5], ["C", "6j", 0.3099, 0.6198, 0.5], ["O", "6h", 0.2445, 0, 0.5], ["O", "12k", 0.0772, 0.3454, 0.5614], ["O", "12k", 0.2435, 0.5516, 0.7769]], "relaxed_in": "r²SCAN+rVV10", "starting_structure": "a calculated one from the Materials Project"}, "values": {"conductivity_W_per_m_K": null}, "ground_state": {"method": "r²SCAN+rVV10", "program": "dft", "energy_above_hull_meV_per_atom": 42, "magnetic_order": "none"}, "notes_on_the_results": {"notes": ["The conductivity isn't settled, since at 300 K the calculated widths of its phonons are on average 43.7% of their frequencies, counting none as over 100%, and we trust this perturbation theory only up to 8%. Without four-phonon scattering, whose calculated rates are unsure once they are so high, the mean width would be 10.8%. The fitted force constants give no imaginary phonon.", "The solution itself came to 1.48 W/(m K), as a mean over directions. That and the figures below may be far off, and count as no values. In our tests, crystals that were too anharmonic mostly came out at 0.4 to 0.9 times their measured conductivities, but CuI at 4 times. The force constants were fitted to the forces in 24 randomly displaced supercells, with Born charges found by perturbation theory with r²SCAN.", "By direction, the solution came to 1.57 W/(m K) in the plane of a and b, and 1.29 along c.", "The heat capacity is 1.92 MJ/(m³ K). In displacements as large as classical thermal motion's, the cubic forces are 15% of the harmonic ones. The strongest bonds set that figure, which says little of a loosely held atom. Over all the modes, most of which carry little heat, the phonons' widths are on average 43.7% of their frequencies, and would be 10.8% without four-phonon scattering. Four-phonon collisions make 56% of the scattering of those that carry the heat.", "Half of the heat is carried by phonons below 42 cm⁻¹, and nine tenths below 162, in a spectrum that reaches 3634 and whose widest gap runs from 1791 to 3252. Half is carried by free paths of over 1.8 nm, in modes that hold 0.70% of the heat capacity. Half is carried by phonons that are faster than 1.7 km/s, and half by those that live longer than 0.60 ps. These medians follow whichever modes still carry the heat, so more scattering can raise them.", "By frequency, in steps of 25 cm⁻¹ from zero, the shares of the heat are 31, 35, 10, 9, 3, 2, 2, 2, 1 and 1%, with 4% above 250. By branch, counted from the lowest at each wavevector, the first 6 carry 22, 26, 2, 2, 13 and 1%, and the other 210 together 32%.", "These are the 8 modes with the largest shares of the heat on this mesh of 75 wavevectors, each with its number of equivalent wavevectors, its frequency, speed and lifetime, and their joint share: branch 2 at q = (1/5, 0, 0), ×6, 19 cm⁻¹, 1.8 km/s, 4.0 ps, 11.1%; branch 1 at q = (1/5, 0, 0), ×6, 18 cm⁻¹, 2.2 km/s, 2.4 ps, 10.3%; branch 2 at q = (1/5, 0, 1/3), ×12, 27 cm⁻¹, 1.9 km/s, 1.2 ps, 7.2%; branch 5 at q = (1/5, 0, 0), ×6, 43 cm⁻¹, 4.3 km/s, 0.43 ps, 7.2%; branch 5 at q = (0, 0, 1/3), ×2, 47 cm⁻¹, 3.5 km/s, 1.1 ps, 5.5%; branch 1 at q = (0, 0, 1/3), ×2, 19 cm⁻¹, 1.5 km/s, 4.5 ps, 4.2%; branch 1 at q = (1/5, 1/5, 1/3), ×12, 25 cm⁻¹, 1.4 km/s, 1.5 ps, 3.9%; branch 2 at q = (2/5, 0, 1/3), ×12, 38 cm⁻¹, 1.4 km/s, 1.4 ps, 3.3%. The modes nearest Γ also stand for the longer waves that the mesh misses, so their shares, and those of the lowest frequencies, depend on the mesh. The four-phonon rates are sampled at random, so the lifetime and share of a mode that is scattered mostly that way can be far off.", "It would be 11% higher without four-phonon scattering, the same with one isotope of each element, and the same by relaxation times. Tunnelling between modes gives 95% of it, or 1.4 W/(m K), which is left out of the shares of the heat above. In grains of 100 nm, whose walls scatter every phonon, it is 1.48 W/(m K), or 100% as much. That includes 1.4 W/(m K) of tunnelling, which was calculated again with the walls' scattering added to the modes' widths. Of the heat in those grains, tunnelling aside, half is carried below 43 cm⁻¹ and nine tenths below 165, and the lowest three branches carry 50%. With tunnelling, the conductivity within such a grain is 1.57 W/(m K) along a, 1.57 along b and 1.29 along c. Tunnelling isn't calculated again for the mean values without four-phonon scattering and with one isotope of each element, but is held at 1.4 W/(m K).", "By the fitted force constants, the lowest optical mode at Γ is 34 cm⁻¹, with 60% of its kinetic energy on O (31% on O3 and 23% on O2), 19% on C (10% on C2) and 17% on In; and the lowest mode of the waves that double the cell, at A, is 22 cm⁻¹, moving the atoms mostly perpendicular to c, with 47% of its kinetic energy on O (21% on O2 and 20% on O3), 32% on In and 14% on C. Under 40 cm⁻¹ the fit can be off by tens of cm⁻¹, and can hide a weak instability. A mode can be low because its atoms are heavy, so these shares needn't show which atom is held most loosely.", "At 300 K its phonons are strongly damped. Heat then also shifts their frequencies, which is left out, and can change the value by a third or more. The widths and the four-phonon share may be too high, and the conductivity too low, since the crystal has stiff bonds, with phonons up to 3634 cm⁻¹, and where such bonds swing, as in a molecular ion, this method can overstate four-phonon scattering. Hydrogen's zero-point motion is large, and its effect on the force constants is left out. In our test, r²SCAN gave LiH 1.5 times its measured conductivity, and NaH 3 times a pressed pellet's.", "A separate calculation of its harmonic spectrum, by frozen waves, found no imaginary mode at its own wavevectors."]}, "run_times": {"this_property": ["Drawing of randomly displaced supercells: 7 s on 4 vCPUs (Intel Xeon).", "r²SCAN+rVV10 single point, 28 runs: from 16 s (288 atoms, 2 k-points) to 75 s (360 atoms, 4 k-points) on 16 vCPUs, summing to 16 min.", "r²SCAN DFPT permittivity and Born charges with their ground state (72 atoms, 18 k-points, further k-points of its own for the field's response): 48 s on 16 vCPUs (Intel Xeon).", "phono3py and FourPhonon, phonon Boltzmann transport with three-phonon scattering and randomly sampled four-phonon processes, after a fit of force constants to given forces (72 atoms, 75 three-phonon q-points): 13 min on 16 vCPUs (AMD EPYC).", "Together these used 8.1 vCPU-hours."]}}